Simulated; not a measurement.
{"formula": "TaVMo2B4", "space_group": "Amm2", "property": "Bader charges", "method": {"name": "r²SCAN, with Bader's analysis of the density", "program": "our DFT code", "known_error": "In our tests on over 100 crystals, our DFT code's and VASP's mean charges of an element differed by 0.01 e in the median, and by about 0.3 e at most, in perchlorates, where our DFT code's match a calculation with all the electrons."}, "notes": ["Sites are numbered by element in the order of the structure's list, and are given only where an element's atoms differ by 0.05 e or more.", "A Bader charge is not an oxidation state: in a salt it's usually smaller, and in an alloy it also counts how the atoms share the space.", "Our own script averages the atoms' charges, and gives any maximum of the density on a bond between two like atoms of a non-metal or metalloid to those atoms.", "Electrons between the atoms, as in an electride, count as an atom's unless the density has a maximum there.", "The values leave out spin–orbit coupling."], "structure": {"cell": {"a": 6.141, "b": 3.167, "c": 8.414}, "sites": [["Ta", "2a", 0, 0, 0], ["V", "2b", 0.5, 0, 0.0018], ["Mo", "4c", 0.2559, 0, 0.2919], ["B", "2a", 0, 0, 0.7075], ["B", "2b", 0.5, 0, 0.7022], ["B", "4c", 0.2571, 0, 0.5836]], "relaxed_in": "r²SCAN", "starting_structure": "a calculated one, made by putting other elements into a structure from the Materials Project or the Crystallography Open Database and relaxing it with the learned potential PET-OMat"}, "values": {"mean_charges_e": {"Ta": 1.34, "V": 1.16, "Mo": 0.59, "B": -0.92}, "charges_of_unlike_sites_e": {"B1": -0.93, "B2": -0.82, "B3": -0.96}, "mean_basin_volumes_Å3": {"Ta": 11.8, "V": 9.0, "Mo": 13.2, "B": 8.7}}, "ground_state": {"method": "r²SCAN", "program": "our DFT code", "energy_above_hull_meV_per_atom": 12, "magnetic_order": "none"}, "run_times": {"this_property": ["Our DFT code, r²SCAN single point with Bader charges (8 atoms, 1,024 k-points): 38 s on 4 vCPUs (AMD EPYC)."]}}